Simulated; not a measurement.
{"molecule": "HfCl(NH2)3", "what": "The cross section and rate for the ionisation of triamidochlorohafnium by electrons, with its polarisability, in the gas", "formula": "H6ClHfN3", "ligands": {"NH2": "amido"}, "about": "Each species is calculated as one molecule in vacuum, in its lowest form found. Molecules are chosen to fill series, and some have never been made.", "series": ["The ions of MCl(NH2)3, in the gas", "The ions of Hf(NH2)3X, in the gas", "The ions of HfClX3, in the gas", "The ions of HfCl₄₋ₙ(NH2)ₙ, in the gas", "The ions of HfCl(NH2)ₙ, in the gas"], "method": {"structure": "The lowest form found of the neutral, a singlet, from starts that the learned potential OrbMol-v2 proposed. It was relaxed in ωB97X-D3(BJ), in PySCF.", "cross_section": "The binary-encounter-Bethe (BEB) model of Kim and Rudd (Phys. Rev. A 50, 3954), a formula with no fitted constant, on the binding and kinetic energies of Hartree–Fock orbitals from PySCF 2.15.1. Those are in def2-TZVP. The level with the largest share (85%) of the orbital that ωB97X-D3(BJ)'s ion lacks is moved to ωB97M-V's vertical ionisation energy, as is any that lies above that, and the others keep Hartree–Fock's energies, which are often too deep. The rates depend strongly on those levels, so they're rougher than the peak. It's the total over all the ions that a collision gives, but leaves out excitation followed by autoionisation. Orbitals of like energies are listed together. Atoms beyond Ne have that basis uncontracted, and SBKJC core potentials, after Huo and Kim (Chem. Phys. Lett. 319, 576). Ionisation from those cores is left out.", "on_G₀W₀'s_levels": "The same sum, on ωB97X-D3(BJ)'s orbitals in that basis, with their binding energies from PySCF's G₀W₀ (density-fitted, by analytic continuation), and with no level moved. Each estimates a band of the photoelectron spectrum, without spin–orbit coupling, though beyond about 20 eV a real band often breaks up into satellites. Levels that DFT puts deeper than 40 eV only keep DFT's energies, and are marked so. A level's make-up is Löwdin's, in the free atoms' orbitals.", "dipole_and_polarisability": "ωB97M-V without its VV10 term, in PySCF, with all electrons in x2c-TZVPPall and diffuse functions. The polarisability is the electronic part alone, from the dipole in small static fields."}, "checks_against_measurements": ["On 1 measured peak cross section of a transition metal's compound, BEB on Hartree–Fock's levels is off by 0.30 Å² (2.0%), but that is too few to judge. BEB on G₀W₀'s levels is off by 9.7%.", "The rates, and the cross sections away from the peak, aren't checked.", "On 23 measured first photoelectron bands of transition metals' compounds (mostly closed shells), G₀W₀ is off by a mean of 0.25 eV (2.6%) and at most 0.7 eV, which passes the limit of 5% that was set beforehand. Their deeper levels aren't checked.", "On 16 measured polarisabilities (of hydrides, halides, three metallocenes and OsO4), ωB97M-V is off by a mean of 0.31 Å³ (3.6%), which passes the limit of 6% that was set beforehand, as do its trends. It had no case like this one, so this counts as unchecked."], "vertical_ionisation_energy_eV": {"ωB97M-V": 9.66, "PBE0-D3(BJ)": 9.15, "r²SCAN-D4": 8.85, "B2GP-PLYP-D3(BJ)": 9.46, "CCSD(T)": 9.7}, "Hartree–Fock_orbitals_[binding_eV,kinetic_eV,electrons]": [[10.7, 38.3, 2, "moved to the ionisation energy"], [10.9, 37.0, 4], [12.2, 23.0, 4], [13.2, 26.4, 2], [14.5, 43.3, 4], [15.0, 38.1, 2], [17.3, 34.7, 6], [28.3, 16.0, 2], [29.8, 50.1, 6], [45.0, 42.9, 6], [81.6, 33.1, 2], [422.5, 601.9, 6]], "BEB_cross_section_Å²": {"10 eV": 0.0428, "12 eV": 0.525, "15 eV": 2.21, "20 eV": 5.57, "30 eV": 10.1, "50 eV": 13.9, "70 eV": 14.8, "100 eV": 14.4, "200 eV": 11.6, "500 eV": 6.82, "1000 eV": 4.14}, "its_peak": {"eV": 76, "Å²": 14.8}, "BEB_rate_coefficient_for_Maxwellian_electrons_m³_per_s": {"kT = 2 eV": {"value": 3.5e-16, "with_the_methods'_highest_and_lowest_ionisation_energies": [3.4e-16, 4.4e-16]}, "kT = 3 eV": {"value": 3e-15, "with_the_methods'_highest_and_lowest_ionisation_energies": [2.9e-15, 3.4e-15]}, "kT = 5 eV": {"value": 2e-14, "with_the_methods'_highest_and_lowest_ionisation_energies": [2e-14, 2.1e-14]}, "kT = 10 eV": {"value": 1e-13, "with_the_methods'_highest_and_lowest_ionisation_energies": [1e-13, 1.1e-13]}}, "on_G₀W₀'s_levels": {"G₀W₀_levels_[binding_eV,kinetic_eV,electrons,make-up]": [[9.7, 39.3, 2, "91% N 2p"], [9.9, 37.9, 4, "80% N 2p"], [11.4, 23.4, 4, "84% Cl 3p"], [12.2, 27.4, 2, "80% Cl 3p"], [13.0, 44.3, 4, "68% N 2p"], [13.7, 38.0, 2, "68% N 2p"], [16.2, 35.5, 6, "64% N 2p, 31% H 1s"], [23.7, 16.1, 2, "89% Cl 3s"], [25.8, 50.7, 6, "61% N 2s, 29% H 1s"], [40.8, 42.9, 6, "96% Hf 5p", "DFT's"], [73.0, 33.6, 2, "97% Hf 5s", "DFT's"], [391.3, 601.4, 6, "100% N 1s", "DFT's"]], "BEB_cross_section_Å²": {"10 eV": 0.0517, "12 eV": 0.927, "15 eV": 3.22, "20 eV": 7.07, "30 eV": 12.1, "50 eV": 16.1, "70 eV": 16.9, "100 eV": 16.3, "200 eV": 12.9, "500 eV": 7.56, "1000 eV": 4.58}, "its_peak": {"eV": 72, "Å²": 16.9}, "BEB_rate_coefficient_for_Maxwellian_electrons_m³_per_s": {"kT = 2 eV": 5.2e-16, "kT = 3 eV": 4.1e-15, "kT = 5 eV": 2.6e-14, "kT = 10 eV": 1.2e-13}, "agreement": "Its first level, at 9.71 eV, is within 1% of ωB97M-V's vertical ionisation energy without its spin–orbit shift. Its peak is 14% above that on Hartree–Fock's levels, and its rate at kT = 3 eV is 39% above theirs."}, "in_ωB97M-V": {"dipole_moment_D": 2.66, "mean_polarisability_Å³": 12.3}, "atoms_in_ωB97X-D3(BJ)_Å": "Hf 0.000 0.000 0.000; Cl -1.579 1.752 0.345; N 0.453 -0.957 1.734; H 1.382 -1.126 2.092; H -0.224 -1.277 2.414; N -0.699 -1.404 -1.291; H -0.701 -2.402 -1.135; H -1.166 -1.208 -2.167; N 1.745 0.705 -0.766; H 2.230 1.532 -0.445; H 2.230 0.331 -1.569", "run_times": ["ωB97X-D3(BJ) relaxations of a neutral species, with its vibrations, and its single points in four functionals and with spin–orbit coupling, and its ions at that structure, its Hartree–Fock orbitals and its dipole in small fields, in PySCF (11 atoms): 586 s on 8 vCPUs (AMD EPYC).", "ωB97X-D3(BJ) single points of a neutral and its cation, with the neutral's Hartree–Fock orbitals and G0W0 levels, in PySCF (11 atoms): 83 s on 4 vCPUs (Intel Xeon)."]}